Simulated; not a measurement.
{"formula": "Mg2OSe", "space_group": "Pmmn", "property": "spin–orbit splittings at the band edges", "method": {"name": "r²SCAN with spin–orbit coupling", "program": "dft", "known_error": "In our tests on 11 semiconductors with no atom heavier than tellurium, r²SCAN's split-off energies were typically 5% under the measured ones (in Carrier and Wei, arXiv:cond-mat/0403409), while its gaps are usually too narrow, and its spin splittings have had only one test against measurement (Sakano et al., arXiv:1205.3005)."}, "notes": ["The bands, and so the gap, were made self-consistent with spin–orbit coupling, with no atom moved.", "The crystal has an inversion, which with time reversal keeps every level twofold, so no band's spins are split.", "Coordinates of k are in the reciprocal axes of the conventional cell.", "The remaining notes are on the crystal's structure and ground state.", "The gap in r²SCAN is typically 20 to 30% too narrow, by our tests."], "structure": {"origin_choice": 2, "cell": {"a": 3.683, "b": 4.047, "c": 8.091}, "sites": [["Mg", "2a", 0.25, 0.25, 0.1697], ["Mg", "2b", 0.25, 0.75, 0.4538], ["O", "2a", 0.25, 0.25, 0.4237], ["Se", "2a", 0.25, 0.25, 0.8339]], "relaxed_in": "r²SCAN", "starting_structure": "a calculated one from the Alexandria database"}, "values": {"r²SCAN_gap_without_the_coupling_eV": 3.35, "r²SCAN_gap_with_the_coupling_eV": 3.33, "valence_top_at": "zone-boundary point k = (0, 0, 0.5)", "conduction_bottom_at": "Γ", "valence_spin_splitting_meV": 0, "valence_spin_splitting_coefficient_α_eV_Å": 0, "conduction_spin_splitting_meV": 0, "conduction_spin_splitting_coefficient_α_eV_Å": 0}, "ground_state": {"method": "r²SCAN", "program": "dft", "energy_above_hull_meV_per_atom": 71, "magnetic_order": "none"}, "notes_on_the_results": {"notes": ["Without the coupling, neither edge is a threefold level that lies clear of the other bands, so no split-off energy is given."]}, "run_times": {"this_property": ["r²SCAN+SOC single point with band energies (8 atoms, 72 k-points, with a search for the band edges over many further k-points): 44 s on 16 vCPUs (AMD EPYC)."]}}